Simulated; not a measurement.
{"formula": "CaMg2CrN4", "space_group": "Pmn2_1", "property": "orbital make-up of the electronic states", "method": {"name": "r²SCAN, with Löwdin's projections of the states", "program": "our DFT code", "known_error": "In our tests on 61 crystals, our DFT code and VASP agreed within 0.05 eV on a centre and 1 point on a share nine times in ten, but another choice of orbitals often changes a share by 10 to 60% of itself, and typically moves a centre by 0.1 eV, or by 0.3 for an early metal's d and 0.7 for a metal's p."}, "notes": ["Our DFT code projects the states on free atoms' orbitals, made orthogonal by Löwdin's method, and our own script averages over energy, so counts and shares are approximate.", "A shell's centre is the mean energy of the middle 80% of its filled states, over all its element's atoms, and its marks are the means around their 10% and 90% points. Its count includes its share of the bonds, so a formally empty shell has one too.", "What a shell has below the lowest energy that is counted, as in the 2s bands of N, O and F, is left out, so its count can be short.", "Energies are from the valence-band top, and states are counted down to −12 eV. A shell may have gaps between its marks, so its centre is a mean and needn't be a level. Weight in a distant band can pull a mark far out, and the centre too.", "The shares of the highest filled and the lowest empty state are means over any states that are degenerate with them. Those within 0.3 eV can differ, since a flatter band nearby can outweigh that state.", "The rest of the states lies in shells that aren't named, such as most elements' outer s, or in no orbital, as between the atoms. Most metals' empty p shells aren't projected on, so their neighbours' counts and shares take in part of that weight.", "The empty d shell of Ca is projected on for the shares, and not for the counts.", "The d shell of Ca is wide enough to take in part of the neighbours' states, so its weight in the filled states can be too high.", "The remaining notes are on the crystal's structure and ground state.", "The gap in r²SCAN is typically 20 to 30% too narrow, by our tests."], "structure": {"cell": {"a": 7.018, "b": 5.681, "c": 5.235}, "sites": [["Ca", "2a", 0, 0.1529, 0], ["Mg", "4b", 0.2442, 0.3312, 0.4818], ["Cr", "2a", 0, 0.8096, 0.4691], ["N", "2a", 0, 0.1183, 0.5249], ["N", "2a", 0, 0.7686, 0.1426], ["N", "4b", 0.202, 0.6775, 0.5906]], "relaxed_in": "r²SCAN", "starting_structure": "a calculated one from the Alexandria database"}, "values": {"filled_shells": {"Cr 3d": {"electrons_per_atom": 4.2, "centre_eV": -3.35, "lower_mark_eV": -4.2, "upper_mark_eV": -2.3}, "N 2p": {"electrons_per_atom": 4.5, "centre_eV": -2.08, "lower_mark_eV": -3.9, "upper_mark_eV": -0.3}}, "shares_within_0.3_eV_of_the_valence_band_top_percent": {"N 2p": 93, "Ca 3d": 3, "Cr 3d": 1, "the rest": 3}, "shares_within_0.3_eV_of_the_conduction_band_bottom_percent": {"Cr 3d": 56, "N 2p": 26, "Ca 3d": 5, "the rest": 13}, "shares_of_the_highest_filled_state_percent": {"N 2p": 95, "Ca 3d": 2, "the rest": 2}, "shares_of_the_lowest_empty_state_percent": {"Cr 3d": 58, "N 2p": 21, "Ca 3d": 4, "the rest": 17}}, "ground_state": {"method": "r²SCAN", "program": "our DFT code", "energy_above_hull_meV_per_atom": 24, "magnetic_order": "none"}, "run_times": {"this_property": ["Our DFT code, r²SCAN single point with density of states, 2 runs (16 atoms, 100 k-points, 880-point k-mesh for the density of states): 32 to 33 s each on 16 vCPUs (AMD EPYC).", "Of these, the runs added for the analysis of the shells (methods run: r²SCAN) used 8.8 vCPU-minutes.", "Of these, the runs added for the analysis of the band edges (methods run: r²SCAN) used 8.5 vCPU-minutes.", "A calculation may also rest on runs that weren't added for it."]}}